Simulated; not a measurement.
{"material": "P6₂22 NbSi₂(10-11) on P-62m TaN(10-11)", "family": "joints between two conductors", "design": {"substrate": "TaN", "film": "NbSi2", "fit": 1}, "method": "One abrupt interface between two stoichiometric slabs in vacuum, at 0 K, with the film strained to the substrate. Indices are on the axes of each space group's standard setting. Each crystal was relaxed beforehand in r²SCAN+rVV10 in VASP. The learned potential PET-MAD ranked its faces and endings, and with D3 chose the arrangement, and but for magnetic metals and some other magnets set the film's thinning and inner displacements and each slab's far face, which DFT holds as they are. r²SCAN+rVV10 in our DFT code (PAW, 480 eV, dipole correction) relaxed up to 6 Å on each side of the interface, and the same atoms of each slab alone, for up to three pairs of endings. The values are those of the pair with the highest work of separation less the cost of its two cuts, which is the potential's less what the bare slabs gain in DFT.", "check_against_measurements": {"summary": "The works were compared with published values for 30 pairs. The 6 pairs of solid elements, whose values rest on estimated surface energies, were 0.27 J/m² off (root mean square), but the 24 of a metal on a carbide, nitride or boride, mostly measured as liquid drops and then raised by 28% (the median by which the solid metals' calculated surface energies exceed their liquids' measured surface tensions), were 1.3 J/m² too high on average, and their differences hardly beat predicting none (1.15 against 1.26 J/m²). The work functions of 41 faces, nearly all of elements, were 0.31 eV off, and 0.11 eV too low on average. Works between other compounds, and the distance, are unchecked. About a fifth of the library was added after this comparison: most of its magnets, ordered alloys and semimetals, every crystal of over 24 atoms, and those with Pr, Nd or a noble gas.", "properties": {"work of separation": {"bar": "missed, with an error in a change of 1.18 J/m², against a bar of 0.45 and 1.44 for predicting no change", "least_change_taken_as_resolved": "1.45 J/m²"}, "contact potential": {"bar": "missed, with an error in a change of 0.41 eV, against a bar of 0.30 and 0.82 for predicting no change", "least_change_taken_as_resolved": "0.45 eV"}}}, "warnings": ["Nothing tests how far the two crystals would react in time, or whether this interface could be grown. Other faces, endings or oxygen contents can give very different values."], "caution": "Some of these results are doubtful; see the notes after them.", "substrate": {"formula": "TaN", "space_group": "P-62m", "lattice_lengths_A": [5.193, 5.193, 2.905], "face": "(10-11)", "cells_in_the_ending": 1, "outer_planes_before_relaxing": "N, Ta at 0.6 Å, TaN at 1.0 Å, Ta at 1.4 Å", "on_the_relaxed_bare_face": "each element's outermost atom lies at a depth of 0.0 Å for N and 0.6 Å for Ta", "bare_work_function_eV": 4.09}, "film": {"formula": "NbSi2", "space_group": "P6_222", "lattice_lengths_A": [4.785, 4.785, 6.576], "face": "(10-11)", "cells_in_the_ending": 1, "outer_planes_before_relaxing": "Si, NbSi at 0.5 Å, Nb at 1.1 Å, NbSi at 1.7 Å", "on_the_relaxed_bare_face": "each element's outermost atom lies at a depth of 0.0 Å for Si and 0.9 Å for Nb", "note": "The lattice lengths are the unstrained crystal's, and the bare levels the strained film's.", "bare_work_function_eV": 4.57}, "fit": "3 cells of NbSi₂(10-11) on 4 of TaN(10-11), with [01-1-1] along [1-210], in 111.2 Å² and 228 atoms; the film is strained by +4.2% and −4.3% in the plane and +0.6% along its normal", "values": {"work_of_separation_J_per_m2": 2.8, "shortest_distance_across_A": 2.02, "contact_potential_eV": 0.48}, "standard_errors": {"work_of_separation_J_per_m2": 0.01, "contact_potential_eV": 0.23, "shortest_distance_across_A": 0.11}, "definitions": {"work_of_separation_J_per_m2": "The energy to part the interface into two relaxed slabs, with the film still strained.", "shortest_distance_across_A": "The shortest distance between an atom of the substrate and one of the film.", "contact_potential_eV": "The film's work function less the substrate's, on the bare faces that join.", "standard_errors": "Rough allowances for tied endings, a field in a slab, charge in r²SCAN's bands or a semimetal's gap on the k-mesh. They aren't statistical, and leave out the method's own error."}, "search": ["the learned potential PET-MAD, with D3's dispersion, relaxed 96 placings of 3 pairs of endings, and has a work of separation of 3.16 J/m² for this one", "TaN ends, before relaxing and in one cell of its face, in N, Ta at 0.6 Å, TaN at 1.0 Å, Ta at 1.4 Å", "NbSi₂ ends, before relaxing and in one cell of its face, in Si, NbSi at 0.5 Å, Nb at 1.1 Å, NbSi at 1.7 Å", "NbSi₂ is chiral, and the search may have laid it in either hand"], "other_endings": ["in the same DFT with NbSi₂ ending in Si₂, Si at 0.7 Å, NbSi at 1.2 Å, Nb at 1.8 Å, which ranks 0.03 J/m² behind: contact potential +0.94 eV and work of separation 2.77 J/m², with a bare work function of 5.03 eV for NbSi₂ and Si–N nearest across (its joined cell's furthest atom, of Si, moved 0.71 Å; less sure, for a rearranged bare slab)", "in the same DFT with NbSi₂ ending in Si, Si at 0.7 Å, NbSi at 1.2 Å, Nb at 1.8 Å (the cut goes through a plane of Si₂, and leaves it partly filled, with Si), which ranks 0.24 J/m² behind: contact potential +0.56 eV and work of separation 2.42 J/m², with a bare work function of 4.66 eV for NbSi₂ and Si–N nearest across (its joined cell's furthest atom, of Si, moved 0.68 Å)", "another pair of endings ties with the first, in this ranking or in the potential's alone, so its values could have come first"], "bonding": "shortest distance across 2.02 Å (Nb–N, the film's atom first); contacts within 1.17 times their covalent radii and 0.7 Å of both atoms' shortest: Nb–N 5.4 per nm² at 2.02–2.44 Å, Si–N 0.9 per nm² at 2.06 Å, Si–Ta 10.8 per nm² at 2.55–3.13 Å, Nb–Ta 3.6 per nm² at 2.62–3.46 Å", "structure": {"cell_A": [[-10.385, 0.0, 0.0], [0.0, -10.707, 0.0], [0.0, 0.0, 40.32]], "symbols": "N Ta Ta N Ta N N Ta Ta N Ta N N Ta Ta N Ta N N Ta Ta N Ta N N Ta Ta N Ta N N Ta Ta N Ta N N Ta Ta N Ta N N Ta Ta N Ta N N Ta Ta N Ta N N Ta Ta N Ta N N Ta Ta N Ta N N Ta Ta N Ta N N Ta Ta N Ta N N Ta Ta N Ta N N Ta Ta N Ta N N Ta Ta N Ta N N Ta Ta N Ta N N Ta Ta N Ta N N Ta Ta N Ta N N Ta Ta N Ta N Si Si Si Si Nb Nb Nb Si Si Si Si Si Si Nb Nb Nb Si Si Si Si Si Si Nb Nb Nb Si Si Si Si Si Si Nb Nb Nb Si Si Si Si Si Si Nb Nb Nb Si Si Si Si Si Si Nb Nb Nb Si Si Si Si Si Si Nb Nb Nb Si Si Si Si Si Si Nb Nb Nb Si Si Si Si Si Si Nb Nb Nb Si Si Si Si Si Si Nb Nb Nb Si Si Si Si Si Si Nb Nb Nb Si Si Si Si Si Si Nb Nb Nb Si Si", "substrate_atoms": 120, "positions_from_the_learned_potential_A": [[-1.62, -0.64, 7.2], [-2.56, -2.28, 7.8], [-5.2, -4.51, 8.08], [-7.19, -4.34, 7.99], [-5.17, -0.99, 8.46], [-4.2, -2.96, 9.0], [-1.59, -2.11, 9.57], [-2.6, -3.94, 10.1], [-2.61, -0.6, 10.5], [-4.63, -0.63, 10.5], [-5.19, -2.67, 10.9], [-4.18, -4.5, 11.46], [-6.78, -3.67, 12.0], [-5.19, -0.15, 12.55], [-2.6, -2.2, 12.95], [-4.64, -2.2, 12.95], [-5.2, -4.25, 13.35], [-1.57, -0.72, 13.88], [-6.78, -5.24, 14.44], [-5.24, -1.74, 14.97], [-2.63, -3.79, 15.38], [-4.65, -3.78, 15.4], [-2.62, -0.46, 15.73], [-1.57, -2.3, 16.25], [-4.26, -1.47, 16.76], [-5.24, -3.35, 17.46], [-7.84, -5.23, 17.93], [-2.13, -0.01, 17.68], [-2.7, -2.16, 17.97], [-6.7, -3.79, 19.0], [-9.41, -6.0, 7.2], [-10.35, -7.64, 7.8], [-2.6, -9.87, 8.08], [-4.59, -9.69, 7.99], [-2.57, -6.35, 8.46], [-1.61, -8.31, 9.0], [-9.37, -7.46, 9.57], [-0.0, -9.29, 10.1], [-0.01, -5.96, 10.5], [-2.04, -5.98, 10.5], [-2.59, -8.03, 10.9], [-1.58, -9.85, 11.46], [-4.18, -9.02, 12.0], [-2.6, -5.51, 12.55], [-0.0, -7.55, 12.95], [-2.04, -7.55, 12.95], [-2.6, -9.59, 13.35], [-9.37, -6.07, 13.88], [-4.2, -10.6, 14.42], [-2.59, -7.08, 15.02], [-0.02, -9.11, 15.36], [-2.04, -9.11, 15.44], [-0.01, -5.82, 15.77], [-9.33, -7.68, 16.23], [-1.6, -6.8, 16.95], [-2.59, -8.66, 17.57], [-5.08, -10.69, 17.93], [-9.83, -5.38, 17.74], [-10.24, -7.41, 18.1], [-4.21, -9.14, 18.87], [-6.82, -0.64, 7.2], [-7.75, -2.28, 7.8], [-0.0, -4.51, 8.08], [-2.0, -4.34, 7.99], [-10.36, -0.99, 8.46], [-9.4, -2.96, 9.0], [-6.78, -2.11, 9.57], [-7.79, -3.94, 10.1], [-7.8, -0.6, 10.5], [-9.83, -0.63, 10.5], [-10.38, -2.67, 10.9], [-9.37, -4.5, 11.46], [-1.58, -3.67, 12.0], [-0.0, -0.15, 12.55], [-7.79, -2.2, 12.95], [-9.83, -2.2, 12.95], [-0.0, -4.24, 13.36], [-6.8, -0.73, 13.9], [-1.59, -5.25, 14.44], [-10.38, -1.72, 15.02], [-7.8, -3.76, 15.42], [-9.82, -3.77, 15.42], [-7.78, -0.48, 15.84], [-6.82, -2.29, 16.38], [-9.48, -1.4, 17.05], [-0.07, -3.38, 17.51], [-2.65, -5.32, 18.03], [-7.11, -0.06, 17.9], [-7.84, -2.16, 18.27], [-1.8, -3.78, 19.0], [-4.22, -6.0, 7.2], [-5.15, -7.64, 7.8], [-7.79, -9.87, 8.08], [-9.79, -9.69, 7.99], [-7.77, -6.35, 8.46], [-6.8, -8.31, 9.0], [-4.18, -7.46, 9.57], [-5.2, -9.29, 10.1], [-5.2, -5.96, 10.5], [-7.23, -5.98, 10.5], [-7.79, -8.03, 10.9], [-6.77, -9.85, 11.46], [-9.37, -9.02, 12.0], [-7.79, -5.51, 12.55], [-5.19, -7.55, 12.95], [-7.23, -7.55, 12.95], [-7.79, -9.61, 13.36], [-4.18, -6.08, 13.91], [-9.37, -10.6, 14.49], [-7.77, -7.08, 14.97], [-5.16, -9.12, 15.41], [-7.17, -9.15, 15.37], [-5.2, -5.81, 15.81], [-4.15, -7.64, 16.36], [-6.8, -6.75, 16.84], [-7.73, -8.69, 17.39], [-0.25, -0.17, 18.21], [-4.67, -5.34, 17.87], [-5.21, -7.41, 18.19], [-9.38, -9.34, 18.33], [-3.39, -7.33, 32.96], [-4.34, -5.14, 33.12], [-7.92, -4.67, 32.51], [-6.53, -7.44, 31.68], [-1.42, -5.75, 31.87], [-9.01, -6.93, 31.34], [-4.4, -6.25, 30.64], [-9.55, -4.48, 30.65], [-6.83, -5.54, 30.23], [-0.49, -6.78, 29.56], [-5.68, -8.59, 29.52], [-8.01, -7.91, 28.94], [-3.37, -7.16, 28.38], [-8.59, -5.49, 28.37], [-5.79, -6.62, 27.8], [-1.21, -5.96, 27.21], [-9.79, -7.73, 27.17], [-7.06, -8.89, 26.67], [-7.68, -6.52, 26.03], [-9.4, -4.73, 26.01], [-4.8, -7.66, 25.41], [-0.18, -6.89, 24.92], [-5.4, -5.22, 24.85], [-6.05, -9.92, 24.29], [-8.4, -5.68, 23.74], [-6.57, -7.49, 23.68], [-0.4, -5.08, 23.14], [-4.46, -6.23, 22.42], [-9.7, -8.1, 22.57], [-8.42, -3.76, 22.03], [-7.26, -6.43, 21.66], [-5.7, -8.45, 21.26], [-9.76, -6.19, 20.86], [-5.39, -5.26, 20.08], [-3.33, -7.02, 20.15], [-7.44, -7.15, 19.54], [-6.86, -0.2, 32.96], [-7.8, -8.71, 33.12], [-1.0, -8.24, 32.51], [-9.99, -0.3, 31.68], [-4.89, -9.32, 31.87], [-2.08, -10.5, 31.34], [-7.86, -9.82, 30.64], [-2.63, -8.05, 30.65], [-10.29, -9.11, 30.23], [-3.95, -10.35, 29.56], [-9.14, -1.46, 29.52], [-1.08, -0.77, 28.94], [-6.83, -0.02, 28.38], [-1.67, -9.06, 28.37], [-9.25, -10.19, 27.8], [-4.67, -9.53, 27.21], [-2.86, -0.6, 27.17], [-0.14, -1.75, 26.67], [-0.75, -10.09, 26.03], [-2.47, -8.3, 26.01], [-8.26, -0.52, 25.41], [-3.64, -10.46, 24.89], [-8.88, -8.79, 24.88], [-9.48, -2.77, 24.3], [-1.51, -9.28, 23.7], [-10.05, -0.33, 23.65], [-3.89, -8.64, 23.09], [-7.9, -9.84, 22.52], [-2.75, -0.93, 22.49], [-1.55, -7.24, 22.08], [-0.6, -10.35, 21.29], [-9.08, -1.33, 21.3], [-3.07, -9.7, 20.7], [-8.86, -9.07, 20.31], [-7.09, -0.13, 19.88], [-1.07, -8.33, 20.01], [-10.32, -3.76, 32.96], [-0.88, -1.57, 33.12], [-4.46, -1.1, 32.51], [-3.07, -3.87, 31.68], [-8.35, -2.18, 31.87], [-5.54, -3.36, 31.34], [-0.94, -2.68, 30.64], [-6.09, -0.91, 30.65], [-3.36, -1.97, 30.23], [-7.41, -3.21, 29.56], [-2.21, -5.02, 29.52], [-4.54, -4.34, 28.94], [-10.29, -3.59, 28.38], [-5.13, -1.92, 28.37], [-2.33, -3.05, 27.8], [-8.13, -2.39, 27.21], [-6.32, -4.16, 27.17], [-3.6, -5.32, 26.67], [-4.22, -2.95, 26.03], [-5.93, -1.17, 26.01], [-1.33, -4.09, 25.41], [-7.08, -3.32, 24.92], [-1.95, -1.65, 24.87], [-2.61, -6.35, 24.28], [-4.92, -2.13, 23.69], [-3.1, -3.92, 23.64], [-7.31, -1.47, 23.15], [-0.94, -2.71, 22.61], [-6.13, -4.38, 22.52], [-5.15, -0.25, 21.89], [-3.9, -3.16, 21.42], [-2.11, -4.89, 21.19], [-6.29, -2.48, 20.76], [-1.53, -2.07, 20.35], [-9.69, -3.58, 20.08], [-4.05, -1.33, 19.94]], "relaxed_positions_A": [[-1.62, -0.64, 7.2], [-2.56, -2.28, 7.8], [-5.2, -4.51, 8.08], [-7.19, -4.34, 7.99], [-5.17, -0.99, 8.46], [-4.2, -2.96, 9.0], [-1.59, -2.11, 9.57], [-2.6, -3.94, 10.1], [-2.61, -0.6, 10.5], [-4.63, -0.63, 10.5], [-5.19, -2.67, 10.9], [-4.18, -4.5, 11.46], [-6.78, -3.67, 12.0], [-5.19, -0.15, 12.55], [-2.6, -2.2, 12.95], [-4.64, -2.2, 12.95], [-5.19, -4.25, 13.37], [-1.57, -0.72, 13.89], [-6.76, -5.25, 14.44], [-5.21, -1.74, 14.98], [-2.6, -3.79, 15.42], [-4.64, -3.78, 15.43], [-2.6, -0.45, 15.74], [-1.55, -2.31, 16.3], [-4.22, -1.43, 16.78], [-5.2, -3.29, 17.5], [-7.78, -5.26, 17.85], [-2.05, -0.01, 17.69], [-2.65, -2.02, 18.06], [-6.76, -3.8, 18.97], [-9.41, -6.0, 7.2], [-10.35, -7.64, 7.8], [-2.6, -9.87, 8.08], [-4.59, -9.69, 7.99], [-2.57, -6.35, 8.46], [-1.61, -8.31, 9.0], [-9.37, -7.46, 9.57], [-0.0, -9.29, 10.1], [-0.01, -5.96, 10.5], [-2.04, -5.98, 10.5], [-2.59, -8.03, 10.9], [-1.58, -9.85, 11.46], [-4.18, -9.02, 12.0], [-2.6, -5.51, 12.55], [0.0, -7.55, 12.95], [-2.04, -7.55, 12.95], [-2.6, -9.59, 13.35], [-9.37, -6.07, 13.9], [-4.19, -10.6, 14.42], [-2.59, -7.08, 15.03], [0.0, -9.13, 15.36], [-2.04, -9.11, 15.4], [0.0, -5.82, 15.79], [-9.34, -7.65, 16.27], [-1.6, -6.79, 16.99], [-2.59, -8.7, 17.5], [-5.22, -10.71, 17.85], [-9.78, -5.35, 17.72], [-10.26, -7.37, 18.18], [-4.2, -9.22, 18.7], [-6.82, -0.64, 7.2], [-7.75, -2.28, 7.8], [-0.0, -4.51, 8.08], [-2.0, -4.34, 7.99], [-10.36, -0.99, 8.46], [-9.4, -2.96, 9.0], [-6.78, -2.11, 9.57], [-7.79, -3.94, 10.1], [-7.8, -0.6, 10.5], [-9.83, -0.63, 10.5], [-10.38, -2.67, 10.9], [-9.37, -4.5, 11.46], [-1.58, -3.67, 12.0], [0.0, -0.15, 12.55], [-7.79, -2.2, 12.95], [-9.83, -2.2, 12.95], [-0.01, -4.24, 13.36], [-6.77, -0.72, 13.89], [-1.59, -5.26, 14.45], [-10.38, -1.74, 15.0], [-7.78, -3.77, 15.4], [-9.82, -3.78, 15.4], [-7.79, -0.5, 15.79], [-6.78, -2.3, 16.36], [-9.39, -1.49, 16.93], [-0.01, -3.35, 17.49], [-2.64, -5.32, 18.04], [-7.22, -0.01, 17.73], [-7.72, -2.02, 18.27], [-1.65, -3.7, 18.89], [-4.22, -6.0, 7.2], [-5.15, -7.64, 7.8], [-7.79, -9.87, 8.08], [-9.79, -9.69, 7.99], [-7.77, -6.35, 8.46], [-6.8, -8.31, 9.0], [-4.18, -7.46, 9.57], [-5.2, -9.29, 10.1], [-5.2, -5.96, 10.5], [-7.23, -5.98, 10.5], [-7.79, -8.03, 10.9], [-6.77, -9.85, 11.46], [-9.37, -9.02, 12.0], [-7.79, -5.51, 12.55], [-5.19, -7.55, 12.95], [-7.23, -7.55, 12.95], [-7.79, -9.6, 13.35], [-4.17, -6.07, 13.92], [-9.37, -10.62, 14.43], [-7.77, -7.08, 14.97], [-5.17, -9.11, 15.38], [-7.21, -9.14, 15.35], [-5.19, -5.81, 15.84], [-4.15, -7.64, 16.36], [-6.77, -6.79, 16.84], [-7.75, -8.72, 17.36], [-0.07, -0.01, 17.83], [-4.65, -5.34, 17.93], [-5.2, -7.46, 18.22], [-9.36, -9.21, 18.46], [-3.73, -7.56, 33.15], [-4.67, -5.36, 33.3], [-8.26, -4.89, 32.69], [-6.86, -7.67, 31.86], [-1.76, -5.98, 32.06], [-9.34, -7.16, 31.53], [-4.74, -6.47, 30.83], [-9.89, -4.71, 30.84], [-7.16, -5.77, 30.41], [-0.83, -7.0, 29.75], [-6.01, -8.82, 29.7], [-8.34, -8.14, 29.12], [-3.7, -7.38, 28.56], [-8.93, -5.71, 28.55], [-6.13, -6.84, 27.98], [-1.54, -6.18, 27.39], [-10.12, -7.96, 27.35], [-7.4, -9.11, 26.86], [-8.01, -6.75, 26.22], [-9.73, -4.96, 26.2], [-5.13, -7.88, 25.59], [-0.52, -7.1, 25.09], [-5.73, -5.43, 25.0], [-6.39, -10.14, 24.46], [-8.72, -5.88, 23.9], [-6.91, -7.71, 23.85], [-0.74, -5.28, 23.36], [-4.84, -6.46, 22.59], [-10.04, -8.3, 22.73], [-8.83, -4.0, 22.11], [-7.65, -6.63, 21.77], [-6.12, -8.7, 21.47], [-10.13, -6.42, 21.03], [-5.61, -5.38, 20.17], [-3.64, -7.16, 20.36], [-7.59, -7.17, 19.59], [-7.19, -0.42, 33.15], [-8.14, -8.93, 33.3], [-1.33, -8.46, 32.69], [-10.33, -0.53, 31.86], [-5.22, -9.55, 32.06], [-2.42, -10.73, 31.53], [-8.2, -10.04, 30.83], [-2.96, -8.28, 30.84], [-10.62, -9.34, 30.41], [-4.29, -10.57, 29.75], [-9.47, -1.68, 29.7], [-1.42, -1.0, 29.12], [-7.16, -0.25, 28.56], [-2.01, -9.28, 28.55], [-9.59, -10.41, 27.98], [-5.0, -9.75, 27.39], [-3.2, -0.82, 27.35], [-0.47, -1.97, 26.86], [-1.09, -10.32, 26.22], [-2.81, -8.53, 26.2], [-8.59, -0.75, 25.59], [-3.96, -10.65, 25.06], [-9.21, -9.02, 25.04], [-9.83, -3.0, 24.49], [-1.84, -9.47, 23.84], [-10.38, -0.55, 23.8], [-4.25, -8.83, 23.26], [-8.3, -10.08, 22.75], [-3.07, -1.06, 22.64], [-1.92, -7.51, 22.14], [-0.89, -10.44, 21.41], [-9.47, -1.61, 21.45], [-3.42, -9.87, 20.6], [-9.03, -9.18, 20.45], [-7.33, -0.35, 20.46], [-1.27, -8.46, 20.01], [-10.65, -3.99, 33.15], [-1.21, -1.79, 33.3], [-4.8, -1.32, 32.69], [-3.4, -4.1, 31.86], [-8.68, -2.41, 32.06], [-5.88, -3.59, 31.53], [-1.27, -2.9, 30.83], [-6.42, -1.14, 30.84], [-3.7, -2.2, 30.41], [-7.75, -3.44, 29.75], [-2.55, -5.25, 29.7], [-4.88, -4.57, 29.12], [-10.63, -3.81, 28.56], [-5.47, -2.14, 28.55], [-2.67, -3.27, 27.98], [-8.46, -2.62, 27.39], [-6.66, -4.39, 27.35], [-3.93, -5.54, 26.86], [-4.55, -3.18, 26.22], [-6.27, -1.39, 26.2], [-1.67, -4.31, 25.59], [-7.41, -3.52, 25.1], [-2.29, -1.87, 25.04], [-2.96, -6.56, 24.45], [-5.26, -2.32, 23.83], [-3.44, -4.11, 23.83], [-7.69, -1.71, 23.35], [-1.35, -2.95, 22.8], [-6.52, -4.62, 22.67], [-5.42, -0.45, 22.0], [-4.15, -3.26, 21.56], [-2.46, -5.1, 21.49], [-6.61, -2.71, 20.97], [-1.86, -2.13, 20.56], [-10.5, -3.98, 20.24], [-4.44, -1.63, 19.85]], "largest_force_eV_per_A": 0.062}, "notes_on_the_results": {"warnings": ["The joined cell has rearranged, moving an atom of Si in NbSi₂ by 2.2 Å, and another search could end elsewhere.", "Alone, the slab of NbSi₂ has rearranged, moving an atom of Si by 2.2 Å, much as in the joined cell. Its bare levels are that slab's, and the work is measured against it."]}, "run_times": ["structure search with the learned potential PET-MAD and D3 (228 atoms): 728 s on 16 vCPUs (AMD EPYC).", "r²SCAN+rVV10 relaxation of a slab in our DFT code, 8 runs (108 to 228 atoms): 142 to 3,451 s each on 16 vCPUs (Intel Xeon).", "r²SCAN+rVV10 single point of a slab in our DFT code, 3 runs (228 atoms): 203 to 707 s each on 60 vCPUs (AMD EPYC, Intel Xeon).", "r²SCAN+rVV10 single point of a slab in our DFT code, 4 runs (108 to 120 atoms): 163 to 286 s each on 16 vCPUs (Intel Xeon)."]}